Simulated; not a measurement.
{"formula": "CoAs2", "space_group": "P2_1/c", "property": "relaxed structure and formation energy", "method": {"name": "r²SCAN", "program": "dft", "known_error": "On compounds other than oxides and halides in our tests, it missed measured formation enthalpies by 0.06 eV per atom and volumes by 1.6% on average. Its competing phases and elements may have used one too. Put on one zero, their energies agreed within 0.13 meV per atom in nine of ten, but about one magnetic run in fifty ended in another state."}, "notes": ["A learned potential took the relaxation's first steps, and DFT finished it. No distortion of lower symmetry was looked for, except any that an order of spins or orbitals brings, so the crystal may be unstable against one.", "The hull is built from a list of measured and predicted phases of these elements, in the same method. Most of those were relaxed by a learned potential and then loosely by DFT, which in a few left the potential's cell as it was.", "In our tests the cohesive energies of 22 transition metals missed by 0.4 eV per atom on average, and a compound carries its elements' errors in proportion.", "A label such as As1 counts that element's sites, in the structure's order.", "r²SCAN puts the magnetic metals Cr, Fe and Co too low in energy beside many of their compounds, so one that has been made can seem unstable, most of all where that element is among its competing phases. In our tests, the formation energies of CoSb, Co₂P, Zr₂Co, HfCo₂, FeGe, FeSi and Cr₃Si lay about 0.1 to 0.2 eV per atom above measured ones, but those of Pt's alloys with Cr or Fe (CrPt₃, FePt, FePt₃ and Fe₃Pt) lay about as far below."], "caution": "Some of these results are doubtful; see the notes after them.", "values": {"formation_energy_eV_per_atom": -0.277, "energy_above_hull_meV_per_atom": 0, "cohesive_energy_eV_per_atom": 3.77, "band_gap_eV": 0.24, "gap_is_direct": false, "least_direct_gap_eV": 0.3, "density_g_per_cm3": 7.54, "volume_Å3_per_atom": 15.33, "magnetic_order": "none", "dimensions_of_bonding": 3, "is_polar": false, "nearest_neighbours_Å": {"Co–As": 2.3}, "neighbours": {"Co": "6 As at 2.30 to 2.40 Å and 1 Co at 2.79 Å [CoAs₆ octahedron, angles 80 to 105°]", "As1": "3 Co (1 at 2.30, 1 at 2.31 and 1 at 2.32 Å) and 1 As at 2.47 Å", "As2": "3 Co (1 at 2.38, 1 at 2.39 and 1 at 2.40 Å) and 1 As at 2.47 Å"}, "lowest_mixture_of_other_formulas": [{"formula": "CoAs3", "space_group": "Im-3", "share_of_atoms": 0.667, "formation_energy_eV_per_atom": -0.285, "structure_is_from": "the Materials Project"}, {"formula": "CoAs", "space_group": "Pnma", "share_of_atoms": 0.333, "formation_energy_eV_per_atom": -0.19, "structure_is_from": "the Materials Project"}], "energy_above_that_mixture_meV_per_atom": -24}, "measured": ["Measured at an unlisted temperature: a = 5.911 Å, b = 5.868 Å, c = 5.959 Å and β = 116.43° (Acta Chemica Scandinavica, 1971; COD 9009908). The relaxed volume is 0.6% smaller. In the measured cell, the relaxed fractional coordinates put every atom within 0.03 Å of its measured place.", "Measurements find no magnetic order, from its diamagnetism (quoted by Tan et al., Chemistry of Materials, 2018).", "The measured thermal conductivity of the lattice is 11.7 W/(m K), at 300 K, on a polycrystal (Goto et al., AIP Advances, 2015).", "Measured: band gap 0.35 eV (thermal gap, approximate).", "Measured: density 7.2 g/cm³ (monoclinic, 298 K).", "Measured: density 7.479 g/cm³ (deformed marcasite, 299 K).", "Measured: density 7.2 g/cm³.", "Measured: formation enthalpy -92.1 kJ/mol.", "Measured: formation enthalpy -92.1 kJ/mol, or -0.318 eV/atom.", "Measured: volume 15.42 Å³/atom (diffraction)."], "structure": {"cell": {"a": 5.886, "b": 5.847, "c": 5.937, "beta": 115.78}, "sites": [["Co", "4e", 0.2286, 0.0012, 0.2157], ["As", "4e", 0.1571, 0.1344, 0.8259], ["As", "4e", 0.3459, 0.6324, 0.1335]], "relaxed_in": "r²SCAN", "before_relaxation": {"source": "a measured one from the Crystallography Open Database", "space_group": "P2_1/c", "cell": {"a": 5.911, "b": 5.868, "c": 5.959, "beta": 116.43}, "sites": [["Co", "4e", 0.2277, 0.0031, 0.2168], ["As", "4e", 0.1589, 0.1345, 0.8248], ["As", "4e", 0.3445, 0.6344, 0.1358]]}}, "notes_on_the_results": {"notes": ["With a gap as narrow as this crystal's, r²SCAN can put the wrong valley lowest, as it does in Ge.", "Through its 6 As, Co shares edges with 2 Co, and corners with 8 Co (Co–As–Co 122 to 128°).", "The formation energy is relative to ferromagnetic fcc Co (lower in r²SCAN than its usual form) and black As (not its usual form).", "Another structure of this formula, one from the Materials Project in space group Pnnm, lies 21 meV per atom above the crystal.", "The relaxed crystal is itself among the listed phases, one from the Materials Project, and the Materials Project or the COD lists a sample in its space group.", "No moments survive from a start with parallel spins.", "The band gap is indirect, from a point near k = (0.21, 0, 0.31) to the zone-boundary point k = (0.5, 0, 0). The least direct gap lies at the zone-boundary point k = (0.5, 0, 0). Here k is in the reciprocal axes of the conventional cell.", "In r²SCAN, a gap as narrow as this crystal's is often half the real one, or less."]}, "run_times": {"relaxation_and_ground_state": ["r²SCAN single point, 5 runs (12 atoms): from 10 s (72 k-points, light settings) to 34 s (256 k-points) on 4 vCPUs (AMD EPYC), summing to 91 s.", "r²SCAN relaxation (12 atoms, 5×5×5 k-mesh, 6 steps): 11 s on 16 vCPUs (Intel Xeon).", "r²SCAN single point with band energies (12 atoms, 120 k-points, bands at 212 k-points): 16 s on 16 vCPUs (AMD EPYC).", "r²SCAN single point with band energies (12 atoms, 120 k-points, bands at 27 k-points): 14 s on 4 vCPUs (AMD EPYC).", "Together these used 14 vCPU-minutes."]}}